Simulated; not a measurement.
{"formula": "Co(H3PO4)2(H2PO4)2", "space_group": "P-1", "property": "Bader charges", "method": {"name": "r²SCAN+U+rVV10 (U = 2.3 eV on Co), with Bader's analysis of the density", "program": "our DFT code", "known_error": "In our tests on over 100 crystals, our DFT code's and VASP's mean charges of an element differed by 0.01 e in the median, and by about 0.3 e at most, in perchlorates, where our DFT code's match a calculation with all the electrons."}, "notes": ["Sites are numbered by element in the order of the structure's list, and are given only where an element's atoms differ by 0.05 e or more.", "A Bader charge is not an oxidation state: in a salt it's usually smaller, and in an alloy it also counts how the atoms share the space.", "Our own script averages the atoms' charges, and gives any maximum of the density on a bond between two like atoms of a non-metal or metalloid to those atoms.", "The remaining notes are on the crystal's structure and ground state.", "In our tests on oxides, the gap in r²SCAN with a U missed measured ones by 0.5 eV on average, and was about as often too wide as too narrow.", "r²SCAN+U+rVV10 can choose the wrong magnetic order, or give one to a crystal that really has none."], "caution": "The crystal's structure or ground state is in some doubt; see the notes after the results.", "values": {"mean_charges_e": {"Co": 1.51, "H": 0.67, "P": 3.89, "O": -1.49}, "charges_of_unlike_sites_e": {"O1": -1.48, "O2": -1.44, "O3": -1.53, "O4": -1.51, "O5": -1.47, "O6": -1.53, "O7": -1.45, "O8": -1.48}, "mean_basin_volumes_Å3": {"Co": 9.2, "H": 1.4, "P": 2.8, "O": 16.0}}, "structure": {"cell": {"a": 5.249, "b": 7.114, "c": 7.97, "alpha": 100.24, "beta": 97.46, "gamma": 92.47}, "sites": [["Co", "1a", 0, 0, 0], ["H", "2i", 0.0135, 0.6343, 0.7596], ["H", "2i", 0.2288, 0.1338, 0.5762], ["H", "2i", 0.3473, 0.3206, 0.9622], ["H", "2i", 0.3659, 0.9095, 0.2643], ["H", "2i", 0.3999, 0.4199, 0.3597], ["P", "2i", 0.0494, 0.3262, 0.7506], ["P", "2i", 0.433, 0.828, 0.7705], ["O", "2i", 0.0965, 0.495, 0.2762], ["O", "2i", 0.106, 0.2333, 0.5667], ["O", "2i", 0.107, 0.8119, 0.1734], ["O", "2i", 0.1617, 0.8189, 0.8164], ["O", "2i", 0.3073, 0.3972, 0.8683], ["O", "2i", 0.3512, 0.1662, 0.0825], ["O", "2i", 0.4443, 0.6503, 0.6244], ["O", "2i", 0.467, 0.0108, 0.6875]], "relaxed_in": "r²SCAN+U+rVV10 (U = 2.3 eV on Co)", "starting_structure": "a calculated one from the Materials Project"}, "ground_state": {"method": "r²SCAN+U+rVV10", "program": "our DFT code", "energy_above_hull_meV_per_atom": 0, "magnetic_order": "ferromagnetic", "kind_of_order_is_decided_in_this_method": false}, "notes_on_the_results": {"notes": ["The remaining notes are on the crystal's structure and ground state.", "The magnetic order is undecided, since the lowest states are too close to rank with confidence."]}, "run_times": {"this_property": ["Our DFT code, r²SCAN+U+rVV10 single point with Bader charges (31 atoms, 150 k-points, spin-polarised): 63 s on 16 vCPUs (AMD EPYC)."]}}